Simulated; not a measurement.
{"formula": "La2PdPt3As4", "space_group": "P-4m2", "property": "electric field gradients and quadrupole couplings", "method": {"name": "r²SCAN", "program": "dft", "known_error": "In our tests on 74 crystals, 83 quadrupole couplings of various elements lay typically 10% from the measured ones, and within 25% four times in five, though small ones can be far off."}, "notes": ["The gradients are for atoms at rest. Vzz is the tensor's principal value of largest size. A coupling is the size of eQVzz/h, for the isotope's tabulated quadrupole moment Q (Stone, IAEA, INDC(NDS)-0833, 2021). A site's number counts its element's sites in the structure's order.", "Spin–orbit coupling is left out, which can move the gradients at and beside Pt. In our tests it moved some heavy elements' by next to nothing, and Bi's in Bi₂Se₃ by over half."], "caution": "Some of these results are doubtful; see the notes after them.", "structure": {"cell": {"a": 4.489, "c": 9.818}, "sites": [["La", "2g", 0, 0.5, 0.2485], ["Pd", "1a", 0, 0, 0], ["Pt", "1b", 0.5, 0.5, 0], ["Pt", "2g", 0, 0.5, 0.6159], ["As", "1c", 0.5, 0.5, 0.5], ["As", "1d", 0, 0, 0.5], ["As", "2g", 0, 0.5, 0.8694]], "relaxed_in": "r²SCAN", "starting_structure": "a calculated one from the Alexandria database"}, "values": {"sites": {"La": {"Vzz_1e21_V_per_m2": -1.96, "asymmetry": 0.64, "isotope": "139La", "quadrupole_coupling_size_MHz": 9.77, "highest_NQR_line_MHz": 2.0}, "Pd": {"Vzz_1e21_V_per_m2": null}, "Pt1": {"Vzz_1e21_V_per_m2": null}, "Pt2": {"Vzz_1e21_V_per_m2": null}, "As1": {"Vzz_1e21_V_per_m2": -6.24, "asymmetry": 0.0, "Vzz_axis": "along c", "isotope": "75As", "quadrupole_coupling_size_MHz": 46.9, "highest_NQR_line_MHz": 23.5}, "As2": {"Vzz_1e21_V_per_m2": -6.39, "asymmetry": 0.0, "Vzz_axis": "along c", "isotope": "75As", "quadrupole_coupling_size_MHz": 48.1, "highest_NQR_line_MHz": 24.0}, "As3": {"Vzz_1e21_V_per_m2": -4.0, "asymmetry": 0.1, "Vzz_axis": "at right angles to c", "isotope": "75As", "quadrupole_coupling_size_MHz": 30.1, "highest_NQR_line_MHz": 15.1}}}, "ground_state": {"method": "r²SCAN", "program": "dft", "energy_above_hull_meV_per_atom": 39, "magnetic_order": "none"}, "notes_on_the_results": {"notes": ["In 10²¹ V/m², Vzz comes out as +0.58 (asymmetry 0.00) at Pd, −3.32 (asymmetry 0.00) at Pt1 and −5.12 (asymmetry 0.13) at Pt2. That isn't given as a value, since it's what is left of large parts that cancel, on which our codes have disagreed.", "By Löwdin's projections, As1's p orbital along the axis of Vzz holds 1.26 electrons, and the two across it 1.14 each on average; As2's p orbital along the axis of Vzz holds 1.26 electrons, and the two across it 1.14 each on average; As3's p orbital along the axis of Vzz holds 1.27 electrons, and the two across it 1.21 each on average. These counts move charge from anions to cations, so they compare only between sites with like neighbours, and to about 0.03 electron. In our tests an imbalance of under 0.2 electron followed the gradient poorly.", "At La, a coarser mesh of k-points may change the gradient by up to a quarter, or by 0.04 × 10²¹ V/m² where it is small."]}, "run_times": {"this_property": ["r²SCAN single point with electric field gradients, 2 runs (10 atoms): 21 s (968 k-points) and 32 s (1,944 k-points) on 16 vCPUs (AMD EPYC).", "r²SCAN single point (10 atoms, 432 k-points): 44 s on 4 vCPUs (AMD EPYC).", "Together these used 17 vCPU-minutes."]}}